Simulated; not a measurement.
{"formula": "K2NpPuSe4", "space_group": "P2/m", "property": "Mössbauer parameters", "of": {"nucleus": "237Np"}, "method": {"name": "r²SCAN+rVV10", "program": "dft", "known_error": "In our tests its isomer shifts missed 6 measured ones by 6 mm/s on average, of a range of 92."}, "notes": ["The parameters are for atoms at rest. They are calculated with harder PAW data than usual. Velocities are for the γ ray of 59.54 keV. The coupling is eQVzz, for the ground level's tabulated quadrupole moment Q of +3886 mb (Stone, IAEA, INDC(NDS)-0833, 2021).", "The isomer shift is against NpAl₂, from the density at the nucleus by a straight line that is fitted to the measured shifts of 6 sites. So few sites, of which only one is in a metal, make the known error itself unsure. The one of Np(VI) was missed by 16 mm/s when it was left out of the fit. We haven't compared this nucleus's calculated couplings with measured ones.", "Spin–orbit coupling is left out, which can move the gradients at and beside Np and Pu. In our tests it moved some heavy elements' by next to nothing, and Bi's in Bi₂Se₃ by over half.", "The gradients are those of the magnetic state, whose order, uneven filling of the orbitals or slight distortion can give a site a gradient or an asymmetry that the structure's symmetry forbids.", "The remaining notes are on the crystal's structure and ground state.", "A partly filled 5f shell has several states in r²SCAN, and a calculation can end in one that is up to 0.1 eV per atom above the lowest, with another gap and another ranking of the magnetic orders.", "The ground state's moments on neptunium and plutonium are the spins alone, without the orbital moments that spin–orbit coupling brings. The real moments on neptunium and plutonium, and their order, may be quite different, or they may vanish.", "r²SCAN puts the filled 5f levels of neptunium and plutonium too high and the empty ones too low, so the real gap may be much wider than r²SCAN's.", "r²SCAN+rVV10 can choose the wrong magnetic order, or give one to a crystal that really has none."], "structure": {"cell": {"a": 7.416, "b": 4.319, "c": 7.928, "beta": 108.34}, "sites": [["K", "1a", 0, 0, 0], ["K", "1e", 0.5, 0.5, 0], ["Np", "1f", 0, 0.5, 0.5], ["Pu", "1g", 0.5, 0, 0.5], ["Se", "2m", 0.2377, 0, 0.7115], ["Se", "2n", 0.2636, 0.5, 0.2892]], "relaxed_in": "r²SCAN+rVV10", "starting_structure": "a calculated one from the Alexandria database"}, "values": {"sites": {"Np": {"isomer_shift_mm_per_s": 23, "quadrupole_coupling_mm_per_s": null}}}, "ground_state": {"method": "r²SCAN+rVV10", "program": "dft", "energy_above_hull_meV_per_atom": 0, "magnetic_order": "ferromagnetic"}, "notes_on_the_results": {"notes": ["At Np the calculation gives a quadrupole coupling eQVzz of +18.27 mm/s, from Vzz = +9.33 at 64° to its shortest bond (to Se) and η = 0.08, with Vzz in 10²¹ V/m².", "No quadrupole coupling is given as a value, since the f shell may be partly filled, and this calculation can't be relied on for which of its orbitals are filled.", "No hyperfine field is given, since at Np it usually comes mostly from the 5f electrons' orbital moment, which needs spin–orbit coupling."]}, "run_times": {"this_property": ["r²SCAN+rVV10 single point with electric field gradients (8 atoms, 192 k-points, spin-polarised, 800 eV cutoff): 17 min on 16 vCPUs (Intel Xeon)."]}}